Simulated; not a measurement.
{"formula": "Li2PtO3", "space_group": "C2/m", "property": "orbital make-up of the electronic states", "method": {"name": "r²SCAN, with Löwdin's projections of the states", "program": "our DFT code", "known_error": "In our tests on 61 crystals, our DFT code and VASP agreed within 0.05 eV on a centre and 1 point on a share nine times in ten, but another choice of orbitals often changes a share by 10 to 60% of itself, and typically moves a centre by 0.1 eV, or by 0.3 for an early metal's d and 0.7 for a metal's p."}, "notes": ["Our DFT code projects the states on free atoms' orbitals, made orthogonal by Löwdin's method, and our own script averages over energy, so counts and shares are approximate.", "A shell's centre is the mean energy of the middle 80% of its filled states, over all its element's atoms, and its marks are the means around their 10% and 90% points. Its count includes its share of the bonds, so a formally empty shell has one too.", "What a shell has below the lowest energy that is counted, as in the 2s bands of N, O and F, is left out, so its count can be short.", "Energies are from the valence-band top, and states are counted down to −12 eV. A shell may have gaps between its marks, so its centre is a mean and needn't be a level. Weight in a distant band can pull a mark far out, and the centre too.", "The shares of the highest filled and the lowest empty state are means over any states that are degenerate with them. Those within 0.3 eV can differ, since a flatter band nearby can outweigh that state.", "The rest of the states lies in shells that aren't named, such as most elements' outer s, or in no orbital, as between the atoms. Most metals' empty p shells aren't projected on, so their neighbours' counts and shares take in part of that weight.", "These states are calculated without spin–orbit coupling, which would split Pt 5d.", "The remaining notes are on the crystal's structure and ground state.", "In our tests on compounds of Rh, Ir, Pd, Pt or Au with oxygen or a halogen, the gap in r²SCAN was typically 30 to 50% narrower than HSE06's, which may itself be too wide."], "values": {"filled_shells": {"Pt 5d": {"electrons_per_atom": 7.7, "centre_eV": -3.64, "lower_mark_eV": -6.6, "upper_mark_eV": -0.3}, "O 2p": {"electrons_per_atom": 5.0, "centre_eV": -3.46, "lower_mark_eV": -6.4, "upper_mark_eV": -0.6}}, "shares_within_0.3_eV_of_the_valence_band_top_percent": {"O 2p": 52, "Pt 5d": 45, "the rest": 3}, "shares_within_0.3_eV_of_the_conduction_band_bottom_percent": {"Pt 5d": 50, "O 2p": 35, "the rest": 15}, "shares_of_the_highest_filled_state_percent": {"O 2p": 62, "Pt 5d": 36, "the rest": 2}, "shares_of_the_lowest_empty_state_percent": {"Pt 5d": 52, "O 2p": 31, "the rest": 17}}, "structure": {"cell": {"a": 5.195, "b": 8.986, "c": 5.071, "beta": 110}, "sites": [["Li", "2a", 0, 0, 0], ["Li", "2d", 0, 0.5, 0.5], ["Li", "4g", 0, 0.3372, 0], ["Pt", "4h", 0, 0.1667, 0.5], ["O", "4i", 0.2319, 0, 0.7357], ["O", "8j", 0.249, 0.1735, 0.2668]], "relaxed_in": "r²SCAN", "starting_structure": "a calculated one from the Open Quantum Materials Database"}, "ground_state": {"method": "r²SCAN", "program": "our DFT code", "energy_above_hull_meV_per_atom": 0, "magnetic_order": "none"}, "run_times": {"this_property": ["Our DFT code, r²SCAN single point with density of states (12 atoms, 6×6×6 k-mesh, 2,028-point k-mesh for the density of states): 15 s on 16 vCPUs (AMD EPYC)."]}}